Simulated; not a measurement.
{"title": "A matched pair for the selective deposition of Ru: Ru(tmm)(CO)₃, with BuSH as the inhibitor, on TiSi₂(001) and on SiO₂", "precursor": "Ru(tmm)(CO)₃ [tricarbonyl(trimethylenemethane)ruthenium]", "inhibitor": "BuSH [butanethiol]", "co-reactant": "H₂ [hydrogen]", "series": ["Selective deposition: Ru(tmm)(CO)₃ [tricarbonyl(trimethylenemethane)ruthenium], after BuSH [butanethiol], on two surfaces. The first is each member in turn, and the second is amorphous SiO₂ with 4.1 OH per nm²", "Selective deposition: Ru(tmm)(CO)₃ [tricarbonyl(trimethylenemethane)ruthenium], after each inhibitor, on two surfaces. The first is bare C54-TiSi₂(001), and the second is amorphous SiO₂ with 4.1 OH per nm²"], "method": "Plane-wave PAW DFT, on periodic slabs. Learned potentials quenched any glass and proposed the poses and paths, and r²SCAN+rVV10 refined the lowest, so it gives the structures, bond lengths and charges. The other functionals' energies are single points on those structures, with hybrids only where the slab has a gap. A lower pose or path may exist, and only a few sorts of first reaction were searched. On a layer those were up to three sorts at what is left of the surface, and one attack on the inhibitor.", "known_errors": "Such calculations failed our test of whether they predict a measured selectivity. A kinetic rule, which we fixed beforehand, turned their energies into a call of growth on one surface, on the other, or with no selectivity. It was right for 22 of 50 published cases (44%), where always saying “no selectivity” is right for 25. Of the 25 selective cases it got 6 and had 3 backwards, and it called 9 of the other 25 selective. Where all the functionals agreed it was right for 19 of 38. On 24 further cases it got 11, as does that same guess. This tests the slabs, the energies and that rule together, and says nothing of any one energy's accuracy. The simpler comparisons of rates that are given here weren't tested themselves, and neither they nor the methods' agreement should be read as a forecast of whether or where a film grows. Each surface is one small, ideal patch, which is taken to stay as it is. A rate is that of the most reactive site that was found, however scarce, so a face with few such sites can seem as reactive as one with many. Steps, grain boundaries, dirt, later reactions, the precursor's decomposition in the gas and the growth of nuclei are left out, so a ratio of first steps' rates isn't a film's selectivity. This method's transition states missed our check against measurements: r²SCAN+rVV10 put 18 of 19, mostly of small molecules on silicon and metals, lower against the gas than experiments do, and was off by 0.38 eV on average (76% of their mean size, or 3.7 decades in a rate at 250 °C), and rev-vdW-DF2 by 0.30 eV (59%). A second check judged r²SCAN+rVV10's mean errors by pass marks that we fixed beforehand. Its measurements are mostly of small molecules, and its desorptions mostly of weakly bound ones, near 200 K. The 55 free-energy barriers to desorption from metals were 22% off, mostly too high, which passes, but is no better than guessing one value for all (rev-vdW-DF2 was 30% off, mostly too low, and misses). Without Au and Ag r²SCAN+rVV10's error is 32%, which would miss. The 31 on bare oxides and graphite were 18% off, which passes (rev-vdW-DF2 was 29% off, and misses). The 20 prefactors of desorption were 1.5 decades off, mostly too high, which only just passes, but is no better than guessing one value for all. The 16 free-energy barriers to a first reaction on metals were 26% off, mostly too low, which misses (rev-vdW-DF2 was 26% off, mostly too low, and misses). The 14 free-energy barriers to a layer's decomposition on metals were 51% off, mostly too high, which misses, and is no better than guessing one value for all (rev-vdW-DF2 was 50% off, and misses). The worst was four times too high, in a perfect layer that left its fragments no free site, and 3 more layers gave no value. The 10 chances that a precursor reacts at a collision were 4.2 decades off, too high in 8, which misses, and is no better than guessing one value for all (rev-vdW-DF2 was 4.0 decades off, too high in 8, and misses). About half of those references are our estimates from the dose that saturates a face, whereas the calculation is for its best site. The 12 chances that H₂ or CH₄ reacts at a collision with a metal were 1.6 decades off, too high in 12, which passes (rev-vdW-DF2 was 1.0 decades off, too high in 10, and passes). The 43 full layers' densities were 27% off, which misses. On metals the outcome was right for 42 of 43 molecules that react on heating, and 18 of 27 that leave whole, which misses. Another 5 of its slowest cases hadn't ended. No rate was checked for a precursor of Mo, Ru or Hf, on a native oxide, or for any precursor on a layer. The TiSi₂(001) slab isn't in its lowest form. The values here count from the slab as it was prepared, unless they say otherwise. We didn't test whether a state has taken a lower form. The SiO₂ slab isn't in its lowest form. The values here count from the slab as it was prepared, unless they say otherwise.", "definitions": "Energies are electronic ones, in eV, with no zero-point term. A binding energy, a top and a reaction energy count from the surface and the molecule apart, and are negative where they lie lower. A reaction's top is its highest saddle, or what stands in for one, and its products may lie higher still. Its barrier is that top above the whole molecule's bound state, as it's given. No barrier was searched between that state and the gas or a path's start, so the desorption barrier is taken as the binding's size. A reaction's values are those of the site where its path was followed, and its product may lie lower at another. A table of the fastest reaction's rates takes each method's own fastest at each temperature. But on a layer each reaction's way in from the gas was followed too, and gives the top where it's the harder step. A layer's loss counts from the intact layer, with any co-reactant apart. It's that of one of the better-held molecules, so a weaker one may go sooner, and the last ones later. A method that has no value for it is given r²SCAN+rVV10's in the fates. Those and the uptakes are a freshly dosed layer's, before any co-reactant. A star marks what is bound to the surface, and ·H a molecule or ligand that has taken up a hydrogen.", "rates": {"about": "Rates are by transition-state theory, from each named method's energies on r²SCAN+rVV10's structures, with a value for each temperature. The spread is the range of the methods' logarithms. rev-vdW-DF2 and optB88-vdW are close kin, so their agreement shows little. Gases are ideal, with their translation, rigid rotation, symmetry number and spin. Calculated vibrations are r²SCAN+rVV10's harmonic ones, of the whole molecule and of the surface's light atoms that it engages. A small imaginary one counts as real, and any under 50 cm⁻¹ is raised to that. Estimated vibrations come from a rule of ours, which turns a gas's rigid motions into soft vibrations and is fitted to calculated ones, so their prefactors are only typical ones. On 919 calculated states, most of them outside that fit, it misses the free energy's thermal part by 12% on average (about 13-fold in a rate at 280 °C), and by far more with bulky ligands, so it's shifted to match a like calculated state where there is one. For a bulky precursor that is bonded or reacting on an insulator's layer, that shift instead comes from fits of ours to how tightly its structure is held, made on about 4,000 calculated states. With each face left out in turn, they miss those states' thermal part by 5% on average (about threefold in a rate at 250 °C). They're less sure in the most crowded states, and at a top that is no saddle. On a conductor's layer the same fits are used, and are less sure, since they were made on insulators. They're corrected there by half of their mean miss on the clean face, for that precursor or else for others. Every site is taken to cover 0.2 nm², to match the calculated one, to ignore its neighbours and to trap each molecule that strikes it while it's empty. Desorption follows from that by detailed balance. “At once” marks a constant over kT/h, about 10¹³ s⁻¹, where this theory fails and no spread is given. A reaction's rate is how fast an unreacted site is converted for good, if that were its only reaction. A product can fall back until its by-product leaves, or until a further step uses it up, which is assumed to take a second. Only the time that a site spends unreacted is counted, so a rate can exceed that step's. A layer's group that leaves as a molecule counts as lost only once it's in the gas. An H atom that splits off an arriving molecule on a metal is assumed not to return. The rate includes the wait for a molecule, so it can't exceed the collisions, and methods that all reach that limit may still differ on the barrier. Tunnelling, other conformers and a weakly bound molecule's free gliding are left out, so the spread isn't the whole error. These are single steps on an ideal face, and not rates of growth.", "celsius": [150, 250, 350], "pressures_Pa": {"precursor": 10, "inhibitor": 100, "co-reactant": 100}}, "surfaces": {"TiSi₂(001)": {"is": "bare C54-TiSi₂(001)", "note": "This four-layer slab takes a slight (2×1) distortion, which is calculated and not a measured one.", "work_function_eV": {"r²SCAN+rVV10": 3.84}}, "SiO₂": {"is": "amorphous SiO₂ with 4.1 OH per nm²", "note": "This is one patch of 1.5 nm² of one glass, whose sites differ from each other and from other patches'. It has strained small rings, and hollows about 5 Å deep.", "its_form_here": "These are the values of another form of the surface, 0.02 eV below the prepared one in r²SCAN+rVV10, to which it relaxed once a molecule was taken off.", "slab's_band_edges_from_the_vacuum_eV": {"r²SCAN+rVV10": {"highest_filled": -7.92, "lowest_empty": -1.73}, "HSE06-D3(BJ)": {"highest_filled": -8.86, "lowest_empty": -1.55}}}}, "precursor_on_the_clean_surfaces": {"TiSi₂(001)": {"cell": "1.57 nm², 96 atoms before the gas, 3×3 k-points and 540 eV", "whole_molecule": {"held_by": "2 bonds between its O and the face's Ti, 4 bonds between its C and the face's Si, 1 bond between its Ru and the face's Si and 3 bonds between its C and the face's Ti", "shortest_distances_Å": {"its O to the face's Ti": 1.9, "its C to the face's Si": 1.9, "its Ru to the face's Si": 2.44}, "its_most_stretched_bond": "C–O, by 20%", "bader_charge_of_the_bound_molecule_e": -3.59, "binding_energy_eV": {"r²SCAN+rVV10": -2.98, "rev-vdW-DF2": -2.72, "optB88-vdW": -2.64, "spread": "0.34 eV (11%)"}, "vibrations": "calculated", "desorption": {"log10_rate_constant_per_second": {"r²SCAN+rVV10": [-14.8, -8.0, -3.4], "rev-vdW-DF2": [-11.7, -5.5, -1.3], "optB88-vdW": [-10.8, -4.7, -0.6], "spread": [4.0, 3.3, 2.8]}}}, "fastest_reaction_by_r²SCAN+rVV10_at_250_C": {"equation": "Ru(tmm)(CO)₃ → Ru(CO)₃* + tmm*", "doubts": ["Some of these results are doubtful; see the notes after them."], "sort": "scission of its Ru–tmm bond", "lengths_at_its_top_Å": {"Ru–C, parting": 2.78}, "bader_charge_of_the_gas's_atoms_at_its_end_e": -2.51, "reaction_energy_eV": {"r²SCAN+rVV10": -4.21, "rev-vdW-DF2": -3.87, "optB88-vdW": -3.89, "spread": "0.34 eV (8%)"}, "vibrations": "calculated and estimated", "notes_on_the_results": {"doubts": ["A constrained structure stands in for its transition state, so its rate is rough."]}}, "other_reactions": [{"equation": "Ru(tmm)(CO)₃ → Ru(tmm)(CO)₂* + CO*, with further changes of bonds", "doubts": ["Some of these results are doubtful; see the notes after them."], "r²SCAN+rVV10": {"reaction_energy_eV": -3.96}, "notes_on_the_results": {"doubts": ["Bonds other than its own changed too, and the energies include that.", "Its reaction energy is that of a lower form of the product, to which no way was calculated."]}}]}, "SiO₂": {"cell": "1.45 nm², 101 atoms before the gas, 1×1 k-points and 540 eV", "whole_molecule": {"held_by": "1 hydrogen bond between its O and the face's H", "shortest_distances_Å": {"its O to the face's H": 2.04}, "bader_charge_of_the_bound_molecule_e": 0.04, "binding_energy_eV": {"r²SCAN+rVV10": -0.86, "rev-vdW-DF2": -0.73, "optB88-vdW": -1.06, "HSE06-D3(BJ)": -0.93, "ωB97M-V": -0.89, "spread": "0.33 eV (38%)"}, "vibrations": "calculated", "desorption": {"log10_rate_constant_per_second": {"r²SCAN+rVV10": [8.8, 10.5, 11.6], "rev-vdW-DF2": [10.3, 11.7, 12.7], "optB88-vdW": [6.3, 8.5, 9.9], "HSE06-D3(BJ)": [7.9, 9.8, 11.0], "ωB97M-V": [8.4, 10.2, 11.4], "spread": [4.0, 3.2, 2.8]}}}, "fastest_reaction_by_r²SCAN+rVV10_at_250_C": {"equation": "O–H* + Ru(tmm)(CO)₃ → O–Ru(CO)₃(tmm·H)*", "doubts": ["Some of these results are doubtful; see the notes after them."], "sort": "addition of the face's O–H to its tmm ligand and its Ru", "lengths_at_its_top_Å": {"O–H, parting": 1.51, "H–C, forming": 1.3, "Ru–O, forming": 3.41}, "bader_charge_of_the_gas's_atoms_at_its_end_e": 0.73, "reaction_energy_eV": {"r²SCAN+rVV10": -1.23, "rev-vdW-DF2": -1.05, "optB88-vdW": -1.39, "HSE06-D3(BJ)": -1.19, "ωB97M-V": -1.33, "spread": "0.34 eV (28%)"}, "vibrations": "calculated", "notes_on_the_results": {"doubts": ["By r²SCAN+rVV10 at 250 °C its product mostly falls back, so its rate rests on the assumed further step, and would be higher if that is quicker.", "Its reaction energy is that of a lower form of the product, to which no way was calculated."]}}, "other_reactions": [{"equation": "Ru(tmm)(CO)₃ → Ru(tmm)(CO)₂* + CO", "doubts": ["Some of these results are doubtful; see the notes after them."], "r²SCAN+rVV10": {"reaction_energy_with_the_by_product_in_the_gas_eV": 0.93}, "notes_on_the_results": {"doubts": ["Its saddle is very loose, or another motion's."]}}]}}, "inhibitor_on_the_clean_surfaces": {"TiSi₂(001)": {"cell": "1.57 nm², 96 atoms before the gas, 3×3 k-points and 510 eV", "whole_molecule": {"held_by": "1 bond between its S and the face's Ti", "shortest_distances_Å": {"its S to the face's Ti": 2.57}, "bader_charge_of_the_bound_molecule_e": -0.09, "binding_energy_eV": {"r²SCAN+rVV10": -1.44, "rev-vdW-DF2": -1.38, "optB88-vdW": -1.43, "spread": "0.06 eV (4%)"}, "vibrations": "calculated", "desorption": {"log10_prefactor_per_second_at_250_C": 17.9, "log10_rate_constant_per_second": {"r²SCAN+rVV10": [1.8, 4.9, 7.0], "rev-vdW-DF2": [2.6, 5.5, 7.5], "optB88-vdW": [1.9, 5.0, 7.1], "spread": [0.8, 0.6, 0.5]}}}, "fastest_reaction_by_r²SCAN+rVV10_at_250_C": {"equation": "BuSH → SBu* + H*, by S–H scission", "sort": "scission of its S–H bond", "lengths_at_its_top_Å": {"S–H, parting": 1.6}, "bader_charge_of_the_gas's_atoms_at_its_end_e": -1.43, "vibrations": "calculated", "log10_prefactor_per_second_at_250_C": 12.9}, "other_reactions": [{"equation": "BuSH → C₄H₉S* + H*, by C–H scission"}]}, "SiO₂": {"cell": "1.45 nm², 101 atoms before the gas, 1×1 k-points and 540 eV", "whole_molecule": {"held_by": "2 hydrogen bonds between its S and the face's H", "shortest_distances_Å": {"its S to the face's H": 2.17}, "bader_charge_of_the_bound_molecule_e": 0.09, "binding_energy_eV": {"r²SCAN+rVV10": -0.94, "rev-vdW-DF2": -0.9, "optB88-vdW": -1.14, "HSE06-D3(BJ)": -1.03, "ωB97M-V": -0.94, "spread": "0.24 eV (26%)"}, "vibrations": "calculated", "desorption": {"log10_prefactor_per_second_at_250_C": 17.4, "log10_rate_constant_per_second": {"r²SCAN+rVV10": [7.6, 9.5, 10.8], "rev-vdW-DF2": [8.1, 9.9, 11.1], "optB88-vdW": [5.2, 7.5, 9.1], "HSE06-D3(BJ)": [6.5, 8.6, 10.0], "ωB97M-V": [7.6, 9.5, 10.8], "spread": [2.9, 2.4, 2.0]}}}, "fastest_reaction_by_r²SCAN+rVV10_at_250_C": {"equation": "OH* + BuSH → SBu* + H₂O", "sort": "condensation of its S–H with the face's O–H group", "lengths_at_its_top_Å": {"S–H, parting": 1.68, "Si–O, parting": 1.74, "H–O, forming": 1.16, "Si–S, forming": 2.47}, "desorption_barrier_of_the_by_product_eV": {"r²SCAN+rVV10": 0.2, "rev-vdW-DF2": 0.06, "optB88-vdW": 0.13, "HSE06-D3(BJ)": 0.06, "ωB97M-V": 0.17, "spread": "0.14 eV (70%)"}, "vibrations": "calculated", "log10_prefactor_per_second_at_250_C": 11.9}, "other_reactions": [{"equation": "BuSH → SBu* + H*, by S–H scission, opening one of the face's Si–O bonds", "notes_on_the_results": {"doubts": ["At 250 °C its product mostly falls back.", "A path with a saddle 0.12 eV lower was passed over, for its poorer product or its other stages."]}}]}}, "inhibitor_layers": {"TiSi₂(001)": {"form": "a layer of C₄H₉S and H from BuSH, held by S–Si bonds (BuSH → C₄H₉S* + H*)", "molecules_in_the_cell": 8, "molecules_per_nm2": 5.1, "height_Å": 7.5, "bonds_to_the_face": {"S–Ti": {"for_each_molecule": 1.1, "mean_Å": 2.54}, "S–Si": {"for_each_molecule": 0.8, "mean_Å": 2.28}}, "share_of_the_face_hidden_from_above": 0.99, "widest_opening_from_above_Å": 0.7, "widest_opening_with_one_missing_Å": 1.0, "energy_of_adding_the_first_eV": {"r²SCAN+rVV10": -2.12, "rev-vdW-DF2": -2.06, "optB88-vdW": -2.1, "spread": "0.06 eV (3%)"}, "loss_by_heat": {"equation": "C₄H₉S* → C₄H₉* + S*", "doubts": ["Some of these results are doubtful; see the notes after them."], "reaction_energy_eV": {"r²SCAN+rVV10": 0.55, "rev-vdW-DF2": 0.56, "optB88-vdW": 0.56, "spread": "0.01 eV (2%)"}, "vibrations": "calculated and estimated", "log10_rate_of_crossing_its_top_per_molecule_per_second": {"r²SCAN+rVV10": [2.7, 4.8, 6.2], "rev-vdW-DF2": [2.2, 4.4, 5.9], "optB88-vdW": [2.6, 4.7, 6.2], "spread": [0.5, 0.4, 0.3]}, "notes_on_the_results": {"doubts": ["By r²SCAN+rVV10 at 250 °C its product mostly falls back, so its rate of crossing is an upper limit on its decomposing by this path.", "In C₄H₉S* → C₄H₉* + S* nothing was followed to the gas. Its products were reached by no joined path, and may still lie far above their lowest places. So the molecule may decompose nearly as fast as it crosses that top.", "Its reaction energy is that of a lower form of the product, to which no way was calculated.", "The layer is crowded, in that its weakest molecule gains 0.7 eV less than a lone one in r²SCAN+rVV10. Any one molecule's loss can relieve that, so a fast loss may only thin the layer."]}}, "loss_by_H₂": {"equation": "C₄H₉S* + H₂ → BuSH + H*", "doubts": ["Some of these results are doubtful; see the notes after them."], "note": "In r²SCAN+rVV10 its top is crossed far faster than this, and the rate is set by the escape of what leaves.", "reaction_energy_with_the_by_product_adsorbed_eV": {"r²SCAN+rVV10": 0.39, "rev-vdW-DF2": 0.43, "optB88-vdW": 0.42, "spread": "0.04 eV (10%)"}, "reaction_energy_with_the_by_product_in_the_gas_eV": {"r²SCAN+rVV10": 1.83, "rev-vdW-DF2": 1.86, "optB88-vdW": 2.05, "spread": "0.22 eV (12%)"}, "vibrations": "calculated", "log10_rate_per_molecule_per_second": {"r²SCAN+rVV10": [-12.2, -8.1, -5.3], "rev-vdW-DF2": [-12.5, -8.3, -5.5], "optB88-vdW": [-14.8, -10.2, -7.1], "spread": [2.6, 2.1, 1.8]}, "notes_on_the_results": {"doubts": ["A stretch of its way has no located saddle, and a higher one may lie there.", "The layer is crowded, in that its weakest molecule gains 0.7 eV less than a lone one in r²SCAN+rVV10. Any one molecule's loss can relieve that, so a fast loss may only thin the layer."]}}}, "SiO₂": {"form": "a layer of C₄H₉S from BuSH, held by S–Si bonds, in place of some of the face's OH (BuSH + OH* → C₄H₉S* + H₂O)", "molecules_in_the_cell": 5, "molecules_per_nm2": 3.4, "height_Å": 3.5, "bonds_to_the_face": {"S–Si": {"for_each_molecule": 1.0, "mean_Å": 2.11}}, "share_of_the_face_hidden_from_above": 0.94, "widest_opening_from_above_Å": 1.6, "widest_opening_with_one_missing_Å": 2.4, "face's_protons_left_in_the_cell": {"O–H": 1}, "energy_of_adding_the_first_eV": {"r²SCAN+rVV10": 0.24, "rev-vdW-DF2": 0.19, "optB88-vdW": 0.06, "HSE06-D3(BJ)": 0.06, "ωB97M-V": 0.2, "spread": "0.18 eV (75%)"}, "notes_on_the_results": {"doubts": ["By r²SCAN+rVV10 this form wouldn't be taken up in 100 s at 100 Pa and then stay for a second, between 100 and 300 °C, so the layer may not form.", "At 200 °C, with the inhibitor at 100 Pa and what it gives off at 0.1 Pa, this layer's free energy is about 1.7 eV a cell above that of the clean face, by r²SCAN+rVV10 and a lone molecule's thermal terms. So it would fill only with more of the inhibitor, or less of that gas."]}}}, "precursor_on_a_full_layer": {"TiSi₂(001)": {"note": "These take the layer as given, though r²SCAN+rVV10 doesn't show it to stay at 150 or 250 or 350 °C.", "cell": "1.57 nm², with 216 atoms in the slab and its layer, 2×2 k-points and a cutoff of 540 eV", "whole_molecule": {"held_by": "no bond or hydrogen bond, going by distances", "shortest_distances_Å": {"its O to an inhibitor's H": 2.44}, "height_of_its_Ru_above_the_undisturbed_layer's_highest_heavy_atom_Å": 2.1, "bader_charge_of_the_bound_molecule_e": -0.01, "binding_energy_eV": {"r²SCAN+rVV10": -0.42, "rev-vdW-DF2": -0.33, "optB88-vdW": -0.56, "spread": "0.23 eV (55%)"}, "vibrations": "estimated", "desorption": {"log10_rate_constant_per_second": {"r²SCAN+rVV10": ["at once", "at once", "at once"], "rev-vdW-DF2": ["at once", "at once", "at once"], "optB88-vdW": [12.2, "at once", "at once"]}}}}, "SiO₂": "It wasn't calculated, since this layer isn't shown to stay at any of these temperatures, by any of the methods."}, "precursor_on_a_layer_with_one_molecule_missing": {"SiO₂": "It wasn't calculated, since this layer isn't shown to stay at any of these temperatures, by any of the methods."}, "comparison": {"about": "These are calculated steps on ideal slabs, and no forecast of whether or where a film grows, even where the methods agree. A rule that we built on such steps called 22 of 50 published cases of selective deposition rightly (44%), where always saying “no selectivity” gets 25. What follows comes from the same states as the rates above. The precursor's uptake is how often an empty site gains it for at least a second. Where the bound molecule stays that long, every collision is assumed to count, less any that a calculated saddle before that state turns back. Otherwise it's the collisions times the chance of its likeliest reaction that leaves its central atom there. It has a range where a product can fall back or carry that atom off, or where the whole molecule, if it ignored its neighbours, would fill most sites but leaves within a second, as the further step that uses that state up takes a second or no time. Where r²SCAN+rVV10 has a by-product leave within that second, its calculated exit is the further step, and gives no range. By our own criterion the inhibitor stays where a lone molecule takes the layer's form within 100 s at 100 Pa, and then can't return to the gas within a second. A form that loses an H to a metal, or an acidic one to a bare metallic nitride's N or a metal's adsorbed O (whose hop to the metal is assumed), stays instead unless it's over 0.2 eV uphill in free energy, with that H adsorbed or gone as H₂ at 0.1 Pa, and always where we lack the H's energy. The layer is then taken to be complete, unless heat removes one of its molecules, or takes one over the top of a scission on a metal (other than a β hydrogen's), within a second, which may only thin it, and the precursor then has no rate. Nor has it where a form that wouldn't last crosses such a top, or loses one of two fragments other than H, sooner than it returns to the gas. Otherwise, where no form stays the surface is taken to be clean, though a few molecules may still break there, and where only another form does, whose layer wasn't calculated, the precursor has no rate. A layer is full by our own cut-off on what a further molecule gains, and a missing molecule's site is as it was before the inhibitor came. Further bonds, cross-links and reactions of a molecule's leftover ligands are left out, and only a few sorts of loss were searched. A form that has given off a by-product is assumed not to return, though on a hydroxylated oxide it might, by taking a neighbouring OH's proton.", "the_inhibitor's_fate": {"TiSi₂(001)": {"r²SCAN+rVV10": ["thins or decomposes", "thins or decomposes", "thins or decomposes"], "rev-vdW-DF2": ["thins or decomposes", "thins or decomposes", "thins or decomposes"], "optB88-vdW": ["thins or decomposes", "thins or decomposes", "thins or decomposes"]}, "SiO₂": {"r²SCAN+rVV10": ["reacts too slowly to stay", "reacts too slowly to stay", "reacts too slowly to stay"], "rev-vdW-DF2": ["reacts too slowly to stay", "reacts too slowly to stay", "reacts too slowly to stay"], "optB88-vdW": ["reacts too slowly to stay", "reacts too slowly to stay", "reacts too slowly to stay"], "HSE06-D3(BJ)": ["reacts too slowly to stay", "reacts too slowly to stay", "reacts too slowly to stay"], "ωB97M-V": ["reacts too slowly to stay", "reacts too slowly to stay", "reacts too slowly to stay"]}}, "log10_of_the_precursor's_uptake_on_TiSi₂(001)_over_that_on_SiO₂": {"without the inhibitor": {"r²SCAN+rVV10": [7.6, 8.0, "7.0 to 9.6"], "rev-vdW-DF2": [8.5, "7.9 to 9.6", "7.5 to 11.0"], "optB88-vdW": [4.5, "4.7 to 6.4", "4.8 to 8.3"], "spread": [4.0, 3.3, 2.7]}}, "at_250_C": {"the inhibitor": "By r²SCAN+rVV10, on TiSi₂(001) the inhibitor thins or decomposes, and on SiO₂ it reacts too slowly to stay. On TiSi₂(001) heat breaks up a better-held molecule of the layer in very roughly 10^-5 s (C₄H₉S* → C₄H₉* + S*, +0.5 eV), though its fragments may rejoin. What that leaves can differ from the calculated gap.", "without the inhibitor": "By r²SCAN+rVV10, on TiSi₂(001) the precursor binds by 3.0 eV and stays, and is assumed to be taken up at every collision, which is an upper limit, as any barrier on its way in is left out. On SiO₂ the precursor is taken up by reacting (O–H* + Ru(tmm)(CO)₃ → O–Ru(CO)₃(tmm·H)*), at about 10^-4 s⁻¹. Its calculated uptake is at least tenfold faster on TiSi₂(001) by all 3 methods."}}, "run_times": {"about": "Measured hours of all the calculations that this pair draws on, most of which other records share. A card is a GPU.", "programs": ["dft", "dft", "PET-MAD-S 1.6.0", "simple-dftd3 1.7"], "r²SCAN+rVV10": {"core_hours": 1804.47, "card_hours": 0.26}, "rev-vdW-DF2": {"core_hours": 218.68}, "optB88-vdW": {"core_hours": 176.77}, "HSE06-D3(BJ)": {"core_hours": 1.42, "card_hours": 0.14}, "ωB97M-V": {"core_hours": 5.22, "card_hours": 0.27}, "searches, and other runs": {"core_hours": 861.58, "card_hours": 0.28}}}